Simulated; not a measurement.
{"material": "amorphous Be₀.₉Si₀.₁O₁.₁ on GaN", "family": "amorphous insulators on GaN and silicon carbide", "design": {"channel": "GaN", "host": "Be", "guest": "Si", "share": 0.1, "nitrogen": 0}, "what": "one periodic stack of amorphous Be₀.₉Si₀.₁O₁.₁ and GaN(0001), with two interfaces", "formula": "Be66Ga120H18N120O89Si7", "method": "Quenched from the melt with the learned potential PET-MAD, and partly relaxed in r²SCAN with the channel's inner planes held. The barriers use this stack's line-up, HSE06 edges for the channel, and dielectric-dependent PBE0 edges for the vibrating glass. The channel is two mirrored halves, whose backs are capped with hydrogen and face each other across a gap.", "check_against_measurements": {"summary": "Barriers for holes were compared with 18 photoemission values from three groups, mostly of simple oxides on GaN. A change of insulator within one group's values was 0.63 eV off, against 1.03 eV for predicting no change, but among the metal oxides alone it was hardly better than predicting no change. Barriers for electrons failed the same check (1.6 eV off, no better than no change), and oxynitrides, the interface's own dipole and the other properties are unchecked.", "properties": {"barrier for holes": {"bar": "missed, with an error in a change of 0.63 eV, where 0.5 was allowed and predicting no change gives 1.03", "least_change_taken_as_resolved": "0.65 eV"}}, "failed": {"barrier for electrons": "an error in a change of 1.63 eV, against a bar of 0.50 and 1.60 for predicting no change"}}, "known_limit": "Against 12 measured cases on GaN and SiC, ten of this method's conduction edges were within about 0.8 eV, as often high as low. MgO's was about 3 eV too low, and that of an oxide of Al and Ti 1.5 eV too high. So a change in the barrier for electrons between insulators was no better than predicting none.", "caveats": ["By our own rule, a cell is partly crystallised if its cations' strongest Bragg peak is over half a perfect crystal's. Glassy ones have 0.15 to 0.4 of it, and some lie between.", "The hybrid's gaps of these glasses can miss those of real films by about 2 eV either way. Silica's is 9.9 eV against a measured 8.9 (Afanas'ev and Stesmans, 2000), and MgO's barriers on GaN are 2.3 eV for holes and 0.1 for electrons, against a measured 1.2 and 2.8 (Supardan and colleagues, 2019)."], "quench_ps": 14.7, "partly_crystallised": false, "strongest_bragg_peak_of_the_cations": 0.224, "barriers_ev": {"electrons": 2.967, "holes": 2.362}, "r2scan_gap_at_one_k_point_ev": 2.388, "largest_force_left_ev_angstrom": 0.136, "structure_from_learned_potential": {"lattice_angstrom": [[9.567, 5.524, 0.0], [-9.567, 5.524, 0.0], [0.0, 0.0, 44.764]], "sites_fractional": [["Ga", 0.9957, 0.4943, 0.6267], ["Ga", 0.1638, 0.827, 0.627], ["Ga", 0.9945, 0.9951, 0.6219], ["Ga", 0.1658, 0.3298, 0.6221], ["Ga", 0.3351, 0.6595, 0.6279], ["Ga", 0.323, 0.1566, 0.6273], ["Ga", 0.4958, 0.4914, 0.6305], ["Ga", 0.6645, 0.8262, 0.6291], ["Ga", 0.4983, 0.9903, 0.6263], ["Ga", 0.6619, 0.3268, 0.6264], ["Ga", 0.8326, 0.6624, 0.627], ["Ga", 0.8312, 0.1653, 0.6268], ["N", 0.1661, 0.6603, 0.6136], ["N", 0.3315, 0.9945, 0.6134], ["N", 0.1631, 0.1606, 0.61], ["N", 0.3358, 0.4949, 0.6116], ["N", 0.5002, 0.8244, 0.6123], ["N", 0.4926, 0.3244, 0.6143], ["N", 0.6623, 0.6573, 0.6141], ["N", 0.8257, 0.9963, 0.6122], ["N", 0.6618, 0.1599, 0.6122], ["N", 0.8297, 0.4959, 0.612], ["N", 0.9985, 0.8289, 0.6113], ["N", 0.9985, 0.3313, 0.6115], ["Ga", 0.1671, 0.6656, 0.5694], ["Ga", 0.3333, 0.9995, 0.5693], ["Ga", 0.167, 0.166, 0.5673], ["Ga", 0.3352, 0.5006, 0.5687], ["Ga", 0.5004, 0.8316, 0.5691], ["Ga", 0.4988, 0.3329, 0.5698], ["Ga", 0.6655, 0.6651, 0.5699], ["Ga", 0.8308, 0.9994, 0.5687], ["Ga", 0.6659, 0.1657, 0.5689], ["Ga", 0.8329, 0.4999, 0.5688], ["Ga", 0.9999, 0.8319, 0.5682], ["Ga", 0.9993, 0.3333, 0.5682], ["N", 0.0, 0.5, 0.5545], ["N", 0.1667, 0.8333, 0.5545], ["N", 0.0, 0.0, 0.5545], ["N", 0.1667, 0.3333, 0.5545], ["N", 0.3333, 0.6667, 0.5545], ["N", 0.3333, 0.1667, 0.5545], ["N", 0.5, 0.5, 0.5545], ["N", 0.6667, 0.8333, 0.5545], ["N", 0.5, 0.0, 0.5545], ["N", 0.6667, 0.3333, 0.5545], ["N", 0.8333, 0.6667, 0.5545], ["N", 0.8333, 0.1667, 0.5545], ["Ga", 0.0, 0.5, 0.5107], ["Ga", 0.1667, 0.8333, 0.5107], ["Ga", 0.0, 0.0, 0.5107], ["Ga", 0.1667, 0.3333, 0.5107], ["Ga", 0.3333, 0.6667, 0.5107], ["Ga", 0.3333, 0.1667, 0.5107], ["Ga", 0.5, 0.5, 0.5107], ["Ga", 0.6667, 0.8333, 0.5107], ["Ga", 0.5, 0.0, 0.5107], ["Ga", 0.6667, 0.3333, 0.5107], ["Ga", 0.8333, 0.6667, 0.5107], ["Ga", 0.8333, 0.1667, 0.5107], ["N", 0.1667, 0.6667, 0.4964], ["N", 0.3333, 1.0, 0.4964], ["N", 0.1667, 0.1667, 0.4964], ["N", 0.3333, 0.5, 0.4964], ["N", 0.5, 0.8333, 0.4964], ["N", 0.5, 0.3333, 0.4964], ["N", 0.6667, 0.6667, 0.4964], ["N", 0.8333, 1.0, 0.4964], ["N", 0.6667, 0.1667, 0.4964], ["N", 0.8333, 0.5, 0.4964], ["N", 0.0, 0.8333, 0.4964], ["N", 1.0, 0.3333, 0.4964], ["Ga", 0.1667, 0.6667, 0.4527], ["Ga", 0.3333, 1.0, 0.4527], ["Ga", 0.1667, 0.1667, 0.4527], ["Ga", 0.3333, 0.5, 0.4527], ["Ga", 0.5, 0.8333, 0.4527], ["Ga", 0.5, 0.3333, 0.4527], ["Ga", 0.6667, 0.6667, 0.4527], ["Ga", 0.8333, 1.0, 0.4527], ["Ga", 0.6667, 0.1667, 0.4527], ["Ga", 0.8333, 0.5, 0.4527], ["Ga", 0.0, 0.8333, 0.4527], ["Ga", 1.0, 0.3333, 0.4527], ["N", 0.0, 0.5, 0.4384], ["N", 0.1667, 0.8333, 0.4384], ["N", 0.0, 0.0, 0.4384], ["N", 0.1667, 0.3333, 0.4384], ["N", 0.3333, 0.6667, 0.4384], ["N", 0.3333, 0.1667, 0.4384], ["N", 0.5, 0.5, 0.4384], ["N", 0.6667, 0.8333, 0.4384], ["N", 0.5, 0.0, 0.4384], ["N", 0.6667, 0.3333, 0.4384], ["N", 0.8333, 0.6667, 0.4384], ["N", 0.8333, 0.1667, 0.4384], ["Ga", 0.0, 0.5, 0.3947], ["Ga", 0.1667, 0.8333, 0.3947], ["Ga", 0.0, 0.0, 0.3947], ["Ga", 0.1667, 0.3333, 0.3947], ["Ga", 0.3333, 0.6667, 0.3947], ["Ga", 0.3333, 0.1667, 0.3947], ["Ga", 0.5, 0.5, 0.3947], ["Ga", 0.6667, 0.8333, 0.3947], ["Ga", 0.5, 0.0, 0.3947], ["Ga", 0.6667, 0.3333, 0.3947], ["Ga", 0.8333, 0.6667, 0.3947], ["Ga", 0.8333, 0.1667, 0.3947], ["N", 0.1667, 0.6667, 0.3804], ["N", 0.3333, 1.0, 0.3804], ["N", 0.1667, 0.1667, 0.3804], ["N", 0.3333, 0.5, 0.3804], ["N", 0.5, 0.8333, 0.3804], ["N", 0.5, 0.3333, 0.3804], ["N", 0.6667, 0.6667, 0.3804], ["N", 0.8333, 1.0, 0.3804], ["N", 0.6667, 0.1667, 0.3804], ["N", 0.8333, 0.5, 0.3804], ["N", 0.0, 0.8333, 0.3804], ["N", 1.0, 0.3333, 0.3804], ["H", 0.3333, 1.0, 0.3576], ["H", 0.1667, 0.1667, 0.3576], ["H", 0.3333, 0.5, 0.3576], ["H", 0.5, 0.8333, 0.3576], ["H", 0.6667, 0.6667, 0.3576], ["H", 0.6667, 0.1667, 0.3576], ["H", 0.8333, 0.5, 0.3576], ["H", 0.0, 0.8333, 0.3576], ["H", 1.0, 0.3333, 0.3576], ["Ga", 0.9973, 0.4991, 0.0017], ["Ga", 0.1655, 0.837, 0.9985], ["Ga", 0.9997, 0.0071, 0.0002], ["Ga", 0.1735, 0.3423, 0.9993], ["Ga", 0.334, 0.6738, 0.0016], ["Ga", 0.3308, 0.1682, 0.9991], ["Ga", 0.5033, 0.5067, 0.0], ["Ga", 0.6692, 0.8326, 0.001], ["Ga", 0.4956, 0.0013, 0.001], ["Ga", 0.6623, 0.3349, 0.0001], ["Ga", 0.8357, 0.6674, 0.0002], ["Ga", 0.8255, 0.1606, 0.0004], ["N", 0.1642, 0.6697, 0.0142], ["N", 0.3298, 0.0016, 0.015], ["N", 0.1679, 0.1727, 0.0138], ["N", 0.3374, 0.5082, 0.0151], ["N", 0.5047, 0.8384, 0.0144], ["N", 0.4963, 0.336, 0.0136], ["N", 0.67, 0.6679, 0.015], ["N", 0.831, 0.0002, 0.0158], ["N", 0.6647, 0.1698, 0.0143], ["N", 0.83, 0.4996, 0.0155], ["N", 0.9995, 0.8376, 0.0132], ["N", 0.9982, 0.3292, 0.0128], ["Ga", 0.1664, 0.6677, 0.058], ["Ga", 0.3325, 0.0002, 0.058], ["Ga", 0.1673, 0.1676, 0.0576], ["Ga", 0.3342, 0.501, 0.0582], ["Ga", 0.5013, 0.8343, 0.0581], ["Ga", 0.4994, 0.3335, 0.0576], ["Ga", 0.6672, 0.6666, 0.0582], ["Ga", 0.8331, 0.9999, 0.0586], ["Ga", 0.6667, 0.1674, 0.058], ["Ga", 0.8324, 0.4999, 0.0583], ["Ga", 0.0001, 0.8338, 0.0574], ["Ga", 1.0, 0.3322, 0.0575], ["N", 0.0, 0.5, 0.0723], ["N", 0.1667, 0.8333, 0.0723], ["N", 0.0, 0.0, 0.0723], ["N", 0.1667, 0.3333, 0.0723], ["N", 0.3333, 0.6667, 0.0723], ["N", 0.3333, 0.1667, 0.0723], ["N", 0.5, 0.5, 0.0723], ["N", 0.6667, 0.8333, 0.0723], ["N", 0.5, 0.0, 0.0723], ["N", 0.6667, 0.3333, 0.0723], ["N", 0.8333, 0.6667, 0.0723], ["N", 0.8333, 0.1667, 0.0723], ["Ga", 0.0, 0.5, 0.116], ["Ga", 0.1667, 0.8333, 0.116], ["Ga", 0.0, 0.0, 0.116], ["Ga", 0.1667, 0.3333, 0.116], ["Ga", 0.3333, 0.6667, 0.116], ["Ga", 0.3333, 0.1667, 0.116], ["Ga", 0.5, 0.5, 0.116], ["Ga", 0.6667, 0.8333, 0.116], ["Ga", 0.5, 0.0, 0.116], ["Ga", 0.6667, 0.3333, 0.116], ["Ga", 0.8333, 0.6667, 0.116], ["Ga", 0.8333, 0.1667, 0.116], ["N", 0.1667, 0.6667, 0.1303], ["N", 0.3333, 1.0, 0.1303], ["N", 0.1667, 0.1667, 0.1303], ["N", 0.3333, 0.5, 0.1303], ["N", 0.5, 0.8333, 0.1303], ["N", 0.5, 0.3333, 0.1303], ["N", 0.6667, 0.6667, 0.1303], ["N", 0.8333, 1.0, 0.1303], ["N", 0.6667, 0.1667, 0.1303], ["N", 0.8333, 0.5, 0.1303], ["N", 0.0, 0.8333, 0.1303], ["N", 1.0, 0.3333, 0.1303], ["Ga", 0.1667, 0.6667, 0.1741], ["Ga", 0.3333, 1.0, 0.1741], ["Ga", 0.1667, 0.1667, 0.1741], ["Ga", 0.3333, 0.5, 0.1741], ["Ga", 0.5, 0.8333, 0.1741], ["Ga", 0.5, 0.3333, 0.1741], ["Ga", 0.6667, 0.6667, 0.1741], ["Ga", 0.8333, 1.0, 0.1741], ["Ga", 0.6667, 0.1667, 0.1741], ["Ga", 0.8333, 0.5, 0.1741], ["Ga", 0.0, 0.8333, 0.1741], ["Ga", 1.0, 0.3333, 0.1741], ["N", 0.0, 0.5, 0.1884], ["N", 0.1667, 0.8333, 0.1884], ["N", 0.0, 0.0, 0.1884], ["N", 0.1667, 0.3333, 0.1884], ["N", 0.3333, 0.6667, 0.1884], ["N", 0.3333, 0.1667, 0.1884], ["N", 0.5, 0.5, 0.1884], ["N", 0.6667, 0.8333, 0.1884], ["N", 0.5, 0.0, 0.1884], ["N", 0.6667, 0.3333, 0.1884], ["N", 0.8333, 0.6667, 0.1884], ["N", 0.8333, 0.1667, 0.1884], ["Ga", 0.0, 0.5, 0.2321], ["Ga", 0.1667, 0.8333, 0.2321], ["Ga", 0.0, 0.0, 0.2321], ["Ga", 0.1667, 0.3333, 0.2321], ["Ga", 0.3333, 0.6667, 0.2321], ["Ga", 0.3333, 0.1667, 0.2321], ["Ga", 0.5, 0.5, 0.2321], ["Ga", 0.6667, 0.8333, 0.2321], ["Ga", 0.5, 0.0, 0.2321], ["Ga", 0.6667, 0.3333, 0.2321], ["Ga", 0.8333, 0.6667, 0.2321], ["Ga", 0.8333, 0.1667, 0.2321], ["N", 0.1667, 0.6667, 0.2464], ["N", 0.3333, 1.0, 0.2464], ["N", 0.1667, 0.1667, 0.2464], ["N", 0.3333, 0.5, 0.2464], ["N", 0.5, 0.8333, 0.2464], ["N", 0.5, 0.3333, 0.2464], ["N", 0.6667, 0.6667, 0.2464], ["N", 0.8333, 1.0, 0.2464], ["N", 0.6667, 0.1667, 0.2464], ["N", 0.8333, 0.5, 0.2464], ["N", 0.0, 0.8333, 0.2464], ["N", 1.0, 0.3333, 0.2464], ["H", 0.3333, 1.0, 0.2692], ["H", 0.1667, 0.1667, 0.2692], ["H", 0.3333, 0.5, 0.2692], ["H", 0.5, 0.8333, 0.2692], ["H", 0.6667, 0.6667, 0.2692], ["H", 0.6667, 0.1667, 0.2692], ["H", 0.8333, 0.5, 0.2692], ["H", 0.0, 0.8333, 0.2692], ["H", 1.0, 0.3333, 0.2692], ["Be", 0.9781, 0.7794, 0.8115], ["Be", 0.2033, 0.2961, 0.793], ["Be", 0.0798, 0.1638, 0.7433], ["Be", 0.0923, 0.6943, 0.7891], ["Be", 0.2344, 0.309, 0.8816], ["O", 0.1472, 0.689, 0.758], ["O", 0.98, 0.7221, 0.844], ["O", 0.7303, 0.6686, 0.9128], ["O", 0.3495, 0.5792, 0.9171], ["Be", 0.3892, 0.3048, 0.7567], ["O", 0.2226, 0.4356, 0.811], ["O", 0.6314, 0.1702, 0.9171], ["O", 0.0396, 0.4514, 0.7327], ["Be", 0.3287, 0.9093, 0.8006], ["Be", 0.8693, 0.6623, 0.9204], ["O", 0.014, 0.7747, 0.9021], ["O", 0.6798, 0.6802, 0.7631], ["O", 0.3055, 0.9771, 0.911], ["Be", 0.8016, 0.4867, 0.7896], ["Be", 0.2873, 0.7877, 0.7458], ["O", 0.894, 0.8689, 0.8058], ["O", 0.3998, 0.5889, 0.7629], ["Be", 0.3136, 0.4589, 0.678], ["O", 0.1053, 0.9663, 0.8556], ["O", 0.1579, 0.6766, 0.9197], ["Be", 0.2819, 0.0441, 0.729], ["O", 0.01, 0.5326, 0.8716], ["Be", 0.5483, 0.4629, 0.7012], ["O", 0.4779, 0.08, 0.8678], ["Be", 0.8678, 0.8505, 0.6761], ["O", 0.3767, 0.9218, 0.764], ["Be", 0.8643, 0.4424, 0.8877], ["Be", 0.3606, 0.9085, 0.8836], ["O", 0.3442, 0.6132, 0.6665], ["Be", 0.5036, 0.1507, 0.8336], ["O", 0.35, 0.7172, 0.9617], ["O", 0.1318, 0.9548, 0.7169], ["O", 0.8452, 0.2144, 0.6662], ["Be", 0.6359, 0.5253, 0.7494], ["O", 0.1166, 0.3248, 0.865], ["Be", 0.5202, 0.3716, 0.8013], ["Be", 0.4204, 0.1191, 0.8962], ["Be", 0.7124, 0.233, 0.7863], ["Be", 0.9726, 0.8258, 0.8696], ["O", 0.8465, 0.8218, 0.7117], ["O", 0.7234, 0.0847, 0.8698], ["Be", 0.0048, 0.6706, 0.6794], ["O", 0.8641, 0.5111, 0.9169], ["Be", 0.5382, 0.9631, 0.7572], ["O", 0.6699, 0.3538, 0.9587], ["O", 0.1029, 0.5968, 0.8167], ["Be", 0.0848, 0.4465, 0.8129], ["O", 0.8208, 0.4636, 0.8254], ["Be", 0.065, 0.0606, 0.8403], ["Be", 0.6242, 0.0855, 0.9444], ["Be", 0.8886, 0.3715, 0.7426], ["O", 0.6479, 0.522, 0.8639], ["Be", 0.0533, 0.6001, 0.7324], ["O", 0.5207, 0.5526, 0.9591], ["Be", 0.4351, 0.091, 0.7725], ["O", 0.4648, 0.459, 0.6722], ["Be", 0.2687, 0.4526, 0.8456], ["Be", 0.1575, 0.415, 0.7356], ["Si", 0.4459, 0.9324, 0.6987], ["O", 0.4122, 0.8133, 0.9006], ["O", 0.2285, 0.4032, 0.9603], ["O", 0.1581, 0.846, 0.8058], ["Be", 0.106, 0.4557, 0.8802], ["O", 0.8351, 0.996, 0.9111], ["O", 0.4821, 0.0223, 0.9605], ["Si", 0.8196, 0.3352, 0.6796], ["O", 0.2263, 0.8, 0.8631], ["O", 0.2243, 0.2713, 0.9142], ["O", 0.3795, 0.3575, 0.7897], ["O", 0.9868, 0.01, 0.6638], ["Be", 0.0977, 0.6921, 0.8861], ["Be", 0.6518, 0.1639, 0.8828], ["O", 0.1481, 0.8098, 0.668], ["Be", 0.8127, 0.3155, 0.8346], ["Be", 0.6956, 0.4196, 0.8482], ["O", 0.3621, 0.0155, 0.7033], ["O", 0.4122, 0.07, 0.8072], ["Be", 0.4082, 0.664, 0.8843], ["O", 0.5346, 0.6958, 0.7171], ["Be", 0.5883, 0.2751, 0.93], ["O", 0.9965, 0.0158, 0.7565], ["O", 0.9621, 0.492, 0.9623], ["O", 0.6428, 0.4378, 0.7794], ["O", 0.4659, 0.4213, 0.7332], ["Be", 0.974, 0.5763, 0.8386], ["O", 0.3434, 0.7753, 0.7135], ["Be", 0.3352, 0.0129, 0.9488], ["O", 0.9703, 0.6461, 0.7134], ["O", 0.712, 0.82, 0.6684], ["Be", 0.6786, 0.7714, 0.7015], ["O", 0.0931, 0.1711, 0.7103], ["O", 0.5824, 0.0008, 0.7209], ["O", 0.2714, 0.5859, 0.8618], ["O", 0.36, 0.1542, 0.753], ["O", 0.3868, 0.8081, 0.818], ["Be", 0.8189, 0.4848, 0.9514], ["O", 0.978, 0.0466, 0.9613], ["O", 0.5692, 0.8526, 0.7732], ["O", 0.2469, 0.1085, 0.6674], ["O", 0.4952, 0.6403, 0.8148], ["Be", 0.8268, 0.0418, 0.8805], ["O", 0.3294, 0.1549, 0.958], ["O", 0.5514, 0.6948, 0.8762], ["O", 0.6808, 0.1771, 0.8198], ["O", 0.0658, 0.4102, 0.9146], ["O", 0.6072, 0.1368, 0.763], ["Be", 0.2555, 0.6957, 0.8397], ["O", 0.0987, 0.1451, 0.8101], ["Be", 0.3306, 0.2359, 0.9293], ["O", 0.7159, 0.8272, 0.9594], ["O", 0.6788, 0.3287, 0.6672], ["O", 0.7823, 0.2924, 0.7161], ["Be", 0.8127, 0.899, 0.8352], ["Be", 0.3764, 0.5201, 0.9469], ["O", 0.3549, 0.3857, 0.8599], ["Be", 0.8387, 0.6616, 0.7065], ["Be", 0.6885, 0.0547, 0.837], ["Be", 0.9888, 0.9286, 0.7282], ["Be", 0.6581, 0.1579, 0.7296], ["Be", 0.9996, 0.0158, 0.7897], ["Be", 0.5573, 0.7152, 0.7552], ["Be", 0.0007, 0.2259, 0.8421], ["Be", 0.6815, 0.666, 0.947], ["Be", 0.1531, 0.3494, 0.9295], ["O", 0.9252, 0.0614, 0.851], ["O", 0.8359, 0.3707, 0.774], ["Be", 0.3849, 0.5223, 0.7936], ["Si", 0.3183, 0.7053, 0.927], ["O", 0.4928, 0.9383, 0.6652], ["O", 0.7449, 0.327, 0.8693], ["O", 0.9521, 0.3159, 0.8258], ["Si", 0.8262, 0.9881, 0.9461], ["Si", 0.5259, 0.7951, 0.8083], ["Be", 0.0247, 0.5129, 0.9308], ["Si", 0.1272, 0.1511, 0.6773], ["O", 0.4625, 0.2625, 0.9104], ["Be", 0.4106, 0.5285, 0.7331], ["O", 0.9077, 0.6628, 0.7859], ["Si", 0.6796, 0.6729, 0.8787], ["Be", 0.207, 0.9516, 0.6864], ["O", 0.6725, 0.9116, 0.8259], ["O", 0.9565, 0.4917, 0.6684], ["O", 0.1828, 0.309, 0.663], ["O", 0.2828, 0.4882, 0.7122], ["Be", 0.1528, 0.8462, 0.9244], ["Be", 0.4955, 0.4022, 0.8565], ["Be", 0.1478, 0.8588, 0.8421], ["O", 0.8764, 0.7031, 0.6675], ["O", 0.8153, 0.8036, 0.8626], ["Be", 0.8098, 0.7334, 0.7812], ["O", 0.6943, 0.5412, 0.715], ["O", 0.1503, 0.3028, 0.7596], ["O", 0.538, 0.3176, 0.8337], ["Be", 0.3752, 0.6574, 0.7007], ["O", 0.7566, 0.0837, 0.9599], ["O", 0.186, 0.8773, 0.9583], ["O", 0.8167, 0.6383, 0.9586]]}, "structure_after_r2scan": {"lattice_angstrom": [[9.567, 5.524, 0.0], [-9.567, 5.524, 0.0], [0.0, 0.0, 44.764]], "sites_fractional": [["Ga", 0.9957, 0.4943, 0.6267], ["Ga", 0.1638, 0.827, 0.627], ["Ga", 0.9945, 0.9951, 0.6219], ["Ga", 0.1658, 0.3298, 0.6221], ["Ga", 0.3351, 0.6595, 0.6279], ["Ga", 0.323, 0.1566, 0.6273], ["Ga", 0.4958, 0.4914, 0.6305], ["Ga", 0.6645, 0.8262, 0.6291], ["Ga", 0.4983, 0.9903, 0.6263], ["Ga", 0.6619, 0.3268, 0.6264], ["Ga", 0.8326, 0.6624, 0.627], ["Ga", 0.8312, 0.1653, 0.6268], ["N", 0.1661, 0.6603, 0.6136], ["N", 0.3315, 0.9945, 0.6134], ["N", 0.1631, 0.1606, 0.61], ["N", 0.3358, 0.4949, 0.6116], ["N", 0.5002, 0.8244, 0.6123], ["N", 0.4926, 0.3244, 0.6143], ["N", 0.6623, 0.6573, 0.6141], ["N", 0.8257, 0.9963, 0.6122], ["N", 0.6618, 0.1599, 0.6122], ["N", 0.8297, 0.4959, 0.612], ["N", 0.9985, 0.8289, 0.6113], ["N", 0.9985, 0.3313, 0.6115], ["Ga", 0.1671, 0.6656, 0.5694], ["Ga", 0.3333, 0.9995, 0.5693], ["Ga", 0.167, 0.166, 0.5673], ["Ga", 0.3352, 0.5006, 0.5687], ["Ga", 0.5004, 0.8316, 0.5691], ["Ga", 0.4988, 0.3329, 0.5698], ["Ga", 0.6655, 0.6651, 0.5699], ["Ga", 0.8308, 0.9994, 0.5687], ["Ga", 0.6659, 0.1657, 0.5689], ["Ga", 0.8329, 0.4999, 0.5688], ["Ga", 0.9999, 0.8319, 0.5682], ["Ga", 0.9993, 0.3333, 0.5682], ["N", 0.0, 0.5, 0.5545], ["N", 0.1667, 0.8333, 0.5545], ["N", 0.0, 0.0, 0.5545], ["N", 0.1667, 0.3333, 0.5545], ["N", 0.3333, 0.6667, 0.5545], ["N", 0.3333, 0.1667, 0.5545], ["N", 0.5, 0.5, 0.5545], ["N", 0.6667, 0.8333, 0.5545], ["N", 0.5, 0.0, 0.5545], ["N", 0.6667, 0.3333, 0.5545], ["N", 0.8333, 0.6667, 0.5545], ["N", 0.8333, 0.1667, 0.5545], ["Ga", 0.0, 0.5, 0.5107], ["Ga", 0.1667, 0.8333, 0.5107], ["Ga", 0.0, 0.0, 0.5107], ["Ga", 0.1667, 0.3333, 0.5107], ["Ga", 0.3333, 0.6667, 0.5107], ["Ga", 0.3333, 0.1667, 0.5107], ["Ga", 0.5, 0.5, 0.5107], ["Ga", 0.6667, 0.8333, 0.5107], ["Ga", 0.5, 0.0, 0.5107], ["Ga", 0.6667, 0.3333, 0.5107], ["Ga", 0.8333, 0.6667, 0.5107], ["Ga", 0.8333, 0.1667, 0.5107], ["N", 0.1667, 0.6667, 0.4964], ["N", 0.3333, 1.0, 0.4964], ["N", 0.1667, 0.1667, 0.4964], ["N", 0.3333, 0.5, 0.4964], ["N", 0.5, 0.8333, 0.4964], ["N", 0.5, 0.3333, 0.4964], ["N", 0.6667, 0.6667, 0.4964], ["N", 0.8333, 1.0, 0.4964], ["N", 0.6667, 0.1667, 0.4964], ["N", 0.8333, 0.5, 0.4964], ["N", 0.0, 0.8333, 0.4964], ["N", 1.0, 0.3333, 0.4964], ["Ga", 0.1667, 0.6667, 0.4527], ["Ga", 0.3333, 1.0, 0.4527], ["Ga", 0.1667, 0.1667, 0.4527], ["Ga", 0.3333, 0.5, 0.4527], ["Ga", 0.5, 0.8333, 0.4527], ["Ga", 0.5, 0.3333, 0.4527], ["Ga", 0.6667, 0.6667, 0.4527], ["Ga", 0.8333, 1.0, 0.4527], ["Ga", 0.6667, 0.1667, 0.4527], ["Ga", 0.8333, 0.5, 0.4527], ["Ga", 0.0, 0.8333, 0.4527], ["Ga", 1.0, 0.3333, 0.4527], ["N", 0.0, 0.5, 0.4384], ["N", 0.1667, 0.8333, 0.4384], ["N", 0.0, 0.0, 0.4384], ["N", 0.1667, 0.3333, 0.4384], ["N", 0.3333, 0.6667, 0.4384], ["N", 0.3333, 0.1667, 0.4384], ["N", 0.5, 0.5, 0.4384], ["N", 0.6667, 0.8333, 0.4384], ["N", 0.5, 0.0, 0.4384], ["N", 0.6667, 0.3333, 0.4384], ["N", 0.8333, 0.6667, 0.4384], ["N", 0.8333, 0.1667, 0.4384], ["Ga", 0.0, 0.5, 0.3947], ["Ga", 0.1667, 0.8333, 0.3947], ["Ga", 0.0, 0.0, 0.3947], ["Ga", 0.1667, 0.3333, 0.3947], ["Ga", 0.3333, 0.6667, 0.3947], ["Ga", 0.3333, 0.1667, 0.3947], ["Ga", 0.5, 0.5, 0.3947], ["Ga", 0.6667, 0.8333, 0.3947], ["Ga", 0.5, 0.0, 0.3947], ["Ga", 0.6667, 0.3333, 0.3947], ["Ga", 0.8333, 0.6667, 0.3947], ["Ga", 0.8333, 0.1667, 0.3947], ["N", 0.1667, 0.6667, 0.3804], ["N", 0.3333, 1.0, 0.3804], ["N", 0.1667, 0.1667, 0.3804], ["N", 0.3333, 0.5, 0.3804], ["N", 0.5, 0.8333, 0.3804], ["N", 0.5, 0.3333, 0.3804], ["N", 0.6667, 0.6667, 0.3804], ["N", 0.8333, 1.0, 0.3804], ["N", 0.6667, 0.1667, 0.3804], ["N", 0.8333, 0.5, 0.3804], ["N", 0.0, 0.8333, 0.3804], ["N", 1.0, 0.3333, 0.3804], ["H", 0.3333, 1.0, 0.3576], ["H", 0.1667, 0.1667, 0.3576], ["H", 0.3333, 0.5, 0.3576], ["H", 0.5, 0.8333, 0.3576], ["H", 0.6667, 0.6667, 0.3576], ["H", 0.6667, 0.1667, 0.3576], ["H", 0.8333, 0.5, 0.3576], ["H", 0.0, 0.8333, 0.3576], ["H", 1.0, 0.3333, 0.3576], ["Ga", 0.9973, 0.4991, 0.0017], ["Ga", 0.1655, 0.837, 0.9985], ["Ga", 0.9997, 0.0071, 0.0002], ["Ga", 0.1735, 0.3423, 0.9993], ["Ga", 0.334, 0.6738, 0.0016], ["Ga", 0.3308, 0.1682, 0.9991], ["Ga", 0.5033, 0.5067, 0.0], ["Ga", 0.6692, 0.8326, 0.001], ["Ga", 0.4956, 0.0013, 0.001], ["Ga", 0.6623, 0.3349, 0.0001], ["Ga", 0.8357, 0.6674, 0.0002], ["Ga", 0.8255, 0.1606, 0.0004], ["N", 0.1642, 0.6697, 0.0142], ["N", 0.3298, 0.0016, 0.015], ["N", 0.1679, 0.1727, 0.0138], ["N", 0.3374, 0.5082, 0.0151], ["N", 0.5047, 0.8384, 0.0144], ["N", 0.4963, 0.336, 0.0136], ["N", 0.67, 0.6679, 0.015], ["N", 0.831, 0.0002, 0.0158], ["N", 0.6647, 0.1698, 0.0143], ["N", 0.83, 0.4996, 0.0155], ["N", 0.9995, 0.8376, 0.0132], ["N", 0.9982, 0.3292, 0.0128], ["Ga", 0.1664, 0.6677, 0.058], ["Ga", 0.3325, 0.0002, 0.058], ["Ga", 0.1673, 0.1676, 0.0576], ["Ga", 0.3342, 0.501, 0.0582], ["Ga", 0.5013, 0.8343, 0.0581], ["Ga", 0.4994, 0.3335, 0.0576], ["Ga", 0.6672, 0.6666, 0.0582], ["Ga", 0.8331, 0.9999, 0.0586], ["Ga", 0.6667, 0.1674, 0.058], ["Ga", 0.8324, 0.4999, 0.0583], ["Ga", 0.0001, 0.8338, 0.0574], ["Ga", 1.0, 0.3322, 0.0575], ["N", 0.0, 0.5, 0.0723], ["N", 0.1667, 0.8333, 0.0723], ["N", 0.0, 0.0, 0.0723], ["N", 0.1667, 0.3333, 0.0723], ["N", 0.3333, 0.6667, 0.0723], ["N", 0.3333, 0.1667, 0.0723], ["N", 0.5, 0.5, 0.0723], ["N", 0.6667, 0.8333, 0.0723], ["N", 0.5, 0.0, 0.0723], ["N", 0.6667, 0.3333, 0.0723], ["N", 0.8333, 0.6667, 0.0723], ["N", 0.8333, 0.1667, 0.0723], ["Ga", 0.0, 0.5, 0.116], ["Ga", 0.1667, 0.8333, 0.116], ["Ga", 0.0, 0.0, 0.116], ["Ga", 0.1667, 0.3333, 0.116], ["Ga", 0.3333, 0.6667, 0.116], ["Ga", 0.3333, 0.1667, 0.116], ["Ga", 0.5, 0.5, 0.116], ["Ga", 0.6667, 0.8333, 0.116], ["Ga", 0.5, 0.0, 0.116], ["Ga", 0.6667, 0.3333, 0.116], ["Ga", 0.8333, 0.6667, 0.116], ["Ga", 0.8333, 0.1667, 0.116], ["N", 0.1667, 0.6667, 0.1303], ["N", 0.3333, 1.0, 0.1303], ["N", 0.1667, 0.1667, 0.1303], ["N", 0.3333, 0.5, 0.1303], ["N", 0.5, 0.8333, 0.1303], ["N", 0.5, 0.3333, 0.1303], ["N", 0.6667, 0.6667, 0.1303], ["N", 0.8333, 1.0, 0.1303], ["N", 0.6667, 0.1667, 0.1303], ["N", 0.8333, 0.5, 0.1303], ["N", 0.0, 0.8333, 0.1303], ["N", 1.0, 0.3333, 0.1303], ["Ga", 0.1667, 0.6667, 0.1741], ["Ga", 0.3333, 1.0, 0.1741], ["Ga", 0.1667, 0.1667, 0.1741], ["Ga", 0.3333, 0.5, 0.1741], ["Ga", 0.5, 0.8333, 0.1741], ["Ga", 0.5, 0.3333, 0.1741], ["Ga", 0.6667, 0.6667, 0.1741], ["Ga", 0.8333, 1.0, 0.1741], ["Ga", 0.6667, 0.1667, 0.1741], ["Ga", 0.8333, 0.5, 0.1741], ["Ga", 0.0, 0.8333, 0.1741], ["Ga", 1.0, 0.3333, 0.1741], ["N", 0.0, 0.5, 0.1884], ["N", 0.1667, 0.8333, 0.1884], ["N", 0.0, 0.0, 0.1884], ["N", 0.1667, 0.3333, 0.1884], ["N", 0.3333, 0.6667, 0.1884], ["N", 0.3333, 0.1667, 0.1884], ["N", 0.5, 0.5, 0.1884], ["N", 0.6667, 0.8333, 0.1884], ["N", 0.5, 0.0, 0.1884], ["N", 0.6667, 0.3333, 0.1884], ["N", 0.8333, 0.6667, 0.1884], ["N", 0.8333, 0.1667, 0.1884], ["Ga", 0.0, 0.5, 0.2321], ["Ga", 0.1667, 0.8333, 0.2321], ["Ga", 0.0, 0.0, 0.2321], ["Ga", 0.1667, 0.3333, 0.2321], ["Ga", 0.3333, 0.6667, 0.2321], ["Ga", 0.3333, 0.1667, 0.2321], ["Ga", 0.5, 0.5, 0.2321], ["Ga", 0.6667, 0.8333, 0.2321], ["Ga", 0.5, 0.0, 0.2321], ["Ga", 0.6667, 0.3333, 0.2321], ["Ga", 0.8333, 0.6667, 0.2321], ["Ga", 0.8333, 0.1667, 0.2321], ["N", 0.1667, 0.6667, 0.2464], ["N", 0.3333, 1.0, 0.2464], ["N", 0.1667, 0.1667, 0.2464], ["N", 0.3333, 0.5, 0.2464], ["N", 0.5, 0.8333, 0.2464], ["N", 0.5, 0.3333, 0.2464], ["N", 0.6667, 0.6667, 0.2464], ["N", 0.8333, 1.0, 0.2464], ["N", 0.6667, 0.1667, 0.2464], ["N", 0.8333, 0.5, 0.2464], ["N", 0.0, 0.8333, 0.2464], ["N", 1.0, 0.3333, 0.2464], ["H", 0.3333, 1.0, 0.2692], ["H", 0.1667, 0.1667, 0.2692], ["H", 0.3333, 0.5, 0.2692], ["H", 0.5, 0.8333, 0.2692], ["H", 0.6667, 0.6667, 0.2692], ["H", 0.6667, 0.1667, 0.2692], ["H", 0.8333, 0.5, 0.2692], ["H", 0.0, 0.8333, 0.2692], ["H", 1.0, 0.3333, 0.2692], ["Be", 0.9781, 0.7794, 0.8115], ["Be", 0.2033, 0.2961, 0.793], ["Be", 0.0798, 0.1638, 0.7433], ["Be", 0.0923, 0.6943, 0.7891], ["Be", 0.2344, 0.309, 0.8816], ["O", 0.1472, 0.689, 0.758], ["O", 0.98, 0.7221, 0.844], ["O", 0.7303, 0.6686, 0.9128], ["O", 0.3495, 0.5792, 0.9171], ["Be", 0.3892, 0.3048, 0.7567], ["O", 0.2226, 0.4356, 0.811], ["O", 0.6314, 0.1702, 0.9171], ["O", 0.0396, 0.4514, 0.7327], ["Be", 0.3287, 0.9093, 0.8006], ["Be", 0.8693, 0.6623, 0.9204], ["O", 0.014, 0.7747, 0.9021], ["O", 0.6798, 0.6802, 0.7631], ["O", 0.3055, 0.9771, 0.911], ["Be", 0.8016, 0.4867, 0.7896], ["Be", 0.2873, 0.7877, 0.7458], ["O", 0.894, 0.8689, 0.8058], ["O", 0.3998, 0.5889, 0.7629], ["Be", 0.3136, 0.4589, 0.678], ["O", 0.1053, 0.9663, 0.8556], ["O", 0.1579, 0.6766, 0.9197], ["Be", 0.2819, 0.0441, 0.729], ["O", 0.01, 0.5326, 0.8716], ["Be", 0.5483, 0.4629, 0.7012], ["O", 0.4779, 0.08, 0.8678], ["Be", 0.8678, 0.8505, 0.6761], ["O", 0.3767, 0.9218, 0.764], ["Be", 0.8643, 0.4424, 0.8877], ["Be", 0.3606, 0.9085, 0.8836], ["O", 0.3442, 0.6132, 0.6665], ["Be", 0.5036, 0.1507, 0.8336], ["O", 0.35, 0.7172, 0.9617], ["O", 0.1318, 0.9548, 0.7169], ["O", 0.8452, 0.2144, 0.6662], ["Be", 0.6359, 0.5253, 0.7494], ["O", 0.1166, 0.3248, 0.865], ["Be", 0.5202, 0.3716, 0.8013], ["Be", 0.4204, 0.1191, 0.8962], ["Be", 0.7124, 0.233, 0.7863], ["Be", 0.9726, 0.8258, 0.8696], ["O", 0.8465, 0.8218, 0.7117], ["O", 0.7234, 0.0847, 0.8698], ["Be", 0.0048, 0.6706, 0.6794], ["O", 0.8641, 0.5111, 0.9169], ["Be", 0.5382, 0.9631, 0.7572], ["O", 0.6699, 0.3538, 0.9587], ["O", 0.1029, 0.5968, 0.8167], ["Be", 0.0848, 0.4465, 0.8129], ["O", 0.8208, 0.4636, 0.8254], ["Be", 0.065, 0.0606, 0.8403], ["Be", 0.6242, 0.0855, 0.9444], ["Be", 0.8886, 0.3715, 0.7426], ["O", 0.6479, 0.522, 0.8639], ["Be", 0.0533, 0.6001, 0.7324], ["O", 0.5207, 0.5526, 0.9591], ["Be", 0.4351, 0.091, 0.7725], ["O", 0.4648, 0.459, 0.6722], ["Be", 0.2687, 0.4526, 0.8456], ["Be", 0.1575, 0.415, 0.7356], ["Si", 0.4459, 0.9324, 0.6987], ["O", 0.4122, 0.8133, 0.9006], ["O", 0.2285, 0.4032, 0.9603], ["O", 0.1581, 0.846, 0.8058], ["Be", 0.106, 0.4557, 0.8802], ["O", 0.8351, 0.996, 0.9111], ["O", 0.4821, 0.0223, 0.9605], ["Si", 0.8196, 0.3352, 0.6796], ["O", 0.2263, 0.8, 0.8631], ["O", 0.2243, 0.2713, 0.9142], ["O", 0.3795, 0.3575, 0.7897], ["O", 0.9868, 0.01, 0.6638], ["Be", 0.0977, 0.6921, 0.8861], ["Be", 0.6518, 0.1639, 0.8828], ["O", 0.1481, 0.8098, 0.668], ["Be", 0.8127, 0.3155, 0.8346], ["Be", 0.6956, 0.4196, 0.8482], ["O", 0.3621, 0.0155, 0.7033], ["O", 0.4122, 0.07, 0.8072], ["Be", 0.4082, 0.664, 0.8843], ["O", 0.5346, 0.6958, 0.7171], ["Be", 0.5883, 0.2751, 0.93], ["O", 0.9965, 0.0158, 0.7565], ["O", 0.9621, 0.492, 0.9623], ["O", 0.6428, 0.4378, 0.7794], ["O", 0.4659, 0.4213, 0.7332], ["Be", 0.974, 0.5763, 0.8386], ["O", 0.3434, 0.7753, 0.7135], ["Be", 0.3352, 0.0129, 0.9488], ["O", 0.9703, 0.6461, 0.7134], ["O", 0.712, 0.82, 0.6684], ["Be", 0.6786, 0.7714, 0.7015], ["O", 0.0931, 0.1711, 0.7103], ["O", 0.5824, 0.0008, 0.7209], ["O", 0.2714, 0.5859, 0.8618], ["O", 0.36, 0.1542, 0.753], ["O", 0.3868, 0.8081, 0.818], ["Be", 0.8189, 0.4848, 0.9514], ["O", 0.978, 0.0466, 0.9613], ["O", 0.5692, 0.8526, 0.7732], ["O", 0.2469, 0.1085, 0.6674], ["O", 0.4952, 0.6403, 0.8148], ["Be", 0.8268, 0.0418, 0.8805], ["O", 0.3294, 0.1549, 0.958], ["O", 0.5514, 0.6948, 0.8762], ["O", 0.6808, 0.1771, 0.8198], ["O", 0.0658, 0.4102, 0.9146], ["O", 0.6072, 0.1368, 0.763], ["Be", 0.2555, 0.6957, 0.8397], ["O", 0.0987, 0.1451, 0.8101], ["Be", 0.3306, 0.2359, 0.9293], ["O", 0.7159, 0.8272, 0.9594], ["O", 0.6788, 0.3287, 0.6672], ["O", 0.7823, 0.2924, 0.7161], ["Be", 0.8127, 0.899, 0.8352], ["Be", 0.3764, 0.5201, 0.9469], ["O", 0.3549, 0.3857, 0.8599], ["Be", 0.8387, 0.6616, 0.7065], ["Be", 0.6885, 0.0547, 0.837], ["Be", 0.9888, 0.9286, 0.7282], ["Be", 0.6581, 0.1579, 0.7296], ["Be", 0.9996, 0.0158, 0.7897], ["Be", 0.5573, 0.7152, 0.7552], ["Be", 0.0007, 0.2259, 0.8421], ["Be", 0.6815, 0.666, 0.947], ["Be", 0.1531, 0.3494, 0.9295], ["O", 0.9252, 0.0614, 0.851], ["O", 0.8359, 0.3707, 0.774], ["Be", 0.3849, 0.5223, 0.7936], ["Si", 0.3183, 0.7053, 0.927], ["O", 0.4928, 0.9383, 0.6652], ["O", 0.7449, 0.327, 0.8693], ["O", 0.9521, 0.3159, 0.8258], ["Si", 0.8262, 0.9881, 0.9461], ["Si", 0.5259, 0.7951, 0.8083], ["Be", 0.0247, 0.5129, 0.9308], ["Si", 0.1272, 0.1511, 0.6773], ["O", 0.4625, 0.2625, 0.9104], ["Be", 0.4106, 0.5285, 0.7331], ["O", 0.9077, 0.6628, 0.7859], ["Si", 0.6796, 0.6729, 0.8787], ["Be", 0.207, 0.9516, 0.6864], ["O", 0.6725, 0.9116, 0.8259], ["O", 0.9565, 0.4917, 0.6684], ["O", 0.1828, 0.309, 0.663], ["O", 0.2828, 0.4882, 0.7122], ["Be", 0.1528, 0.8462, 0.9244], ["Be", 0.4955, 0.4022, 0.8565], ["Be", 0.1478, 0.8588, 0.8421], ["O", 0.8764, 0.7031, 0.6675], ["O", 0.8153, 0.8036, 0.8626], ["Be", 0.8098, 0.7334, 0.7812], ["O", 0.6943, 0.5412, 0.715], ["O", 0.1503, 0.3028, 0.7596], ["O", 0.538, 0.3176, 0.8337], ["Be", 0.3752, 0.6574, 0.7007], ["O", 0.7566, 0.0837, 0.9599], ["O", 0.186, 0.8773, 0.9583], ["O", 0.8167, 0.6383, 0.9586]]}, "definitions": "The barrier for holes is the channel's valence edge less the insulator's, and that for electrons is the insulator's conduction edge less the channel's. By our own rule, the glass's valence edge passes over one filled level for every 20 anions, which in oxides usually puts it 0.2 to 0.7 eV under the highest, and with nitrogen can put it further. Its conduction edge passes over up to as many empty levels that are spread over fewer than ten atoms.", "run_times": ["r²SCAN and HSE06 on the channel's crystal (4 atoms): 11 s on 16 vCPUs (Intel Xeon).", "melt, quench and vibrations of the glass with PET-MAD, 6 runs (145 atoms): 2,583 to 5,007 s each on 4 vCPUs (AMD EPYC).", "r²SCAN relaxation of the glass in the DFT code, 6 runs (145 atoms): 66 to 202 s each on 16 vCPUs (AMD EPYC).", "levels of the glass in the DFT code, once with HSE06 and twice with dielectric-dependent PBE0, 6 runs (145 atoms): 202 to 421 s each on 16 vCPUs (AMD EPYC, Intel Xeon).", "melt and quench of the insulator on the channel with PET-MAD, 10 runs (330 atoms): 1,390 to 1,966 s each on 16 vCPUs (AMD EPYC).", "r²SCAN relaxation of the stack in the DFT code, 10 runs (420 atoms): 330 to 718 s each on 16 vCPUs (AMD EPYC, Intel Xeon)."]}